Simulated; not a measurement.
{"formula": "PdAg4Au2", "space_group": "Cmmm", "property": "optical response and colour of a metal", "method": {"name": "r²SCAN", "program": "dft", "known_error": "In our tests on 21 metals, its reflectance near 633 nm missed the measured one by 4 percentage points in the median, but by 19 to 28 in copper, TiN and AuAl₂, and in an earlier test by 38 in VN."}, "notes": ["The spectrum is that of independent particles, without local fields or spin–orbit coupling. The free electrons' damping isn't calculated, but taken as 0.1 eV. The transitions between bands are smeared by 0.1 eV, and their lifetimes, which would smooth peaks and dips, are left out.", "A reflectance is a flat surface's at normal incidence, and the colour is that of its mirror reflection in daylight. They and ε are means over polarisations. The film is free-standing and has that mean ε, and the sunlight is AM1.5G. The sphere is far smaller than the wavelength, and a value for a range is a mean over photon energy.", "r²SCAN puts the filled d bands of Ag and Au too high, so any transitions from them begin too low, in a true metal by some tenths of an eV.", "The lowest plasmon is taken as the first energy at which ε₁ rises through zero with an ε₂ under 2, or under 5 if that zero is sharp."], "structure": {"cell": {"a": 2.859, "b": 22.087, "c": 4.005}, "sites": [["Pd", "2a", 0, 0, 0], ["Ag", "4i", 0, 0.1311, 0], ["Ag", "4j", 0, 0.4359, 0.5], ["Au", "4j", 0, 0.3038, 0.5]], "relaxed_in": "r²SCAN", "starting_structure": "a calculated one from the Alexandria database"}, "values": {"unscreened_plasma_energy_of_free_electrons_eV": 6.72, "least_unscreened_plasma_energy_over_polarisations_eV": 4.93, "polarisation_of_plasmon_and_onset": "along a", "lowest_plasmon_eV": null, "interband_onset_eV": null, "reflectance_percent": {"450 nm": 49, "550 nm": 58, "633 nm": 68, "650 nm": 69}, "permittivity_at_633_nm": {"ε1": -9.2, "ε2": 9.0}, "interband_ε2": {"0.5 eV": 31, "0.75 eV": 28, "1 eV": 30, "1.25 eV": 16, "1.5 eV": 11, "2 eV": 8.3, "3 eV": 7.3, "5 eV": 4.5}, "plasmonic_quality_−ε1/ε2_at_633_nm": 1.0, "colour_CIELAB": {"L*": 82, "a*": 3, "b*": 10, "C*": 10}, "sunlight_absorbed_by_an_opaque_piece_percent": 29, "daylight_through_a_10_nm_film_percent": 41, "width_of_hyperbolic_range_eV": 0.0, "absorption_of_a_small_sphere_in_water_um2_per_um3": {"400 to 700 nm": 30, "700 to 1350 nm": 3.7}, "mean_interband_ε2_from_800_to_2500_nm": 24}, "ground_state": {"method": "r²SCAN", "program": "dft", "energy_above_hull_meV_per_atom": 89, "magnetic_order": "none"}, "notes_on_the_results": {"notes": ["The free electrons' plasma energy is 6.72 eV (8.1 along a, 6.7 along b and 4.9 along c). The plasmon is given for light polarised along a, where the crystal conducts best. That polarisation's ε₁ first rises through zero at 7.23 eV, but with an ε₂ of 2.4 that is too damped to count as a plasmon. With such a loss a zero counts only if its width is under a fifth of its energy, and this one's width is 5.01 eV. That polarisation has no plasmon up to 24 eV.", "For light polarised along a, the ε₂ of the transitions between bands is already over 1 at 0.3 eV, the lowest energy that is looked at, so no onset is given.", "At 633 nm, by axis, ε is −11 + 7.1i along a, −8.7 + 9.5i along b and −7.9 + 10i along c. Depending on the polarisation, it reflects 75% along a, 66% along b and 63% along c, a contrast of 12 points.", "The absorption of a small sphere of it in water has no strong, clear peak between 0.5 and 5 eV, but rises to 93 μm² per μm³ by 5 eV. The sphere's plasmon needs ε₁ near −3.5 and a small ε₂.", "From 6.41 eV to 7.22 eV, ε₁ is negative for one polarisation and positive for another, and that is the widest of several such stretches. But to count as hyperbolic it has to be larger in size than ε₂ in both, and no such range is 0.05 eV wide. Within that stretch it comes nearest at 6.80 eV, where ε is −0.18 + 2.7i along a, −0.07 + 2.5i along b and 0.22 + 2.6i along c."]}, "run_times": {"this_property": ["r²SCAN single point with independent-particle optics (7 atoms, 540 k-points, 270-point k-mesh for the optics, 112 bands, k·p interpolation between the k-points): 2.4 min on 4 vCPUs (Intel Xeon)."]}}